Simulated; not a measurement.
{"formula": "CeS", "space_group": "Fm-3m", "property": "relaxed structure and ground state", "method": {"name": "vdW-DF-cx", "program": "VASP 6.6.1", "in_general": "The crystal is relaxed with density functional theory in VASP, a plane-wave PAW code, using vdW-DF-cx, a nonlocal van der Waals functional, with spin. DFT starts from a learned potential's guess (PET-MAD or PET-OMat) where that lies near the starting structure, and from the starting structure too where the guess goes far. A few collinear magnetic orders are tried wherever a moment survives, and the relaxation keeps the starting symmetry unless such an order lowers it. All this is at 0 K, for perfectly ordered crystals, without zero-point energy, spin–orbit coupling or a Hubbard U. VASP gives the energies, forces and stresses, and our own optimiser moves the atoms and the cell, with the stress corrected for the finite cutoff."}, "notes": ["Ce's 4f electrons are in the valence. Functionals often place such levels poorly, and we haven't tested vdW-DF-cx on them."], "structure": {"cell": {"a": 5.624}, "sites": [["Ce", "4a", 0, 0, 0], ["S", "4b", 0.5, 0.5, 0.5]], "relaxed_in": "vdW-DF-cx", "starting_structure": "a measured one from the Crystallography Open Database", "before_relaxation": {"space_group": "Fm-3m", "cell": {"a": 5.778}, "sites": [["Ce", "4a", 0, 0, 0], ["S", "4b", 0.5, 0.5, 0.5]]}}, "values": {"volume_Å3_per_atom": 22.23, "density_g_per_cm3": 6.43, "formation_energy_eV_per_atom": -2.113, "band_gap_eV": 0.0, "magnetic_order": "none"}, "measured": ["Measured at an unlisted temperature: a = 5.778 Å (Wyckoff, Crystal Structures, volume 1, 1963; COD 9008614). The relaxed volume is 7.8% smaller."], "notes_on_the_results": {"notes": ["Relaxed CeS: space group Fm-3m, 2 atoms in the primitive cell, 22.23 Å³ per atom, 6.43 g/cm³", "Neighbours: Ce has 6 S at 2.81 Å and 12 Ce at 3.98 Å [CeS₆ octahedron]. S has 6 Ce at 2.81 Å.", "Formation energy: −2.113 eV per atom, from fcc Ce (space group Fm-3m) and orthorhombic S₈ (space group Fddd).", "Magnetism: no moments. No lower state came from starting with parallel spins. The first, coarse run had moments, which died in the relaxation.", "Band gap (vdW-DF-cx): none, so it is a metal. The density of states at the Fermi level, averaged over about 0.1 eV, is 1.67 per eV per atom."]}, "run_times": {"this_calculation": ["VASP, vdW-DF-cx single point, 3 runs (2 atoms, light settings): from 9 s (5×5×5 k-mesh, spin-polarised) to 23 s (1,024 k-points, spin-polarised) on 16 vCPUs, summing to 42 s.", "The learned potential PET-OMat, finite-difference Hessian to precondition DFT's relaxation, 3 runs (2 atoms): 10 to 11 s each on 4 vCPUs (AMD EPYC), summing to 31 s.", "VASP, vdW-DF-cx relaxation, 3 runs (2 atoms): from 68 s to 93 s (both of those: 1,024 k-points, spin-polarised, 4 steps) on 16 vCPUs, summing to 4.0 min.", "VASP, vdW-DF-cx single point with band energies (2 atoms, 1,024 k-points, bands at 96 k-points): 28 s on 16 vCPUs (Intel Xeon).", "Together these used 84 vCPU-minutes."]}}